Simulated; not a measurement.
{"formula": "C15H10N4O2", "space_group": "P-1", "property": "orbital make-up of the electronic states", "method": {"name": "r²SCAN+rVV10, with Löwdin's projections of the states", "program": "our DFT code", "known_error": "In our tests on 61 crystals, our DFT code and VASP agreed within 0.05 eV on a centre and 1 point on a share nine times in ten, but another choice of orbitals often changes a share by 10 to 60% of itself, and typically moves a centre by 0.1 eV, or by 0.3 for an early metal's d and 0.7 for a metal's p."}, "notes": ["Our DFT code projects the states on free atoms' orbitals, made orthogonal by Löwdin's method, and our own script averages over energy, so counts and shares are approximate.", "A shell's centre is the mean energy of the middle 80% of its filled states, over all its element's atoms, and its marks are the means around their 10% and 90% points. Its count includes its share of the bonds, so a formally empty shell has one too.", "Energies are from the valence-band top, and states are counted down to −12 eV. A shell may have gaps between its marks, so its centre is a mean and needn't be a level. Weight in a distant band can pull a mark far out, and the centre too.", "The shares of the highest filled and the lowest empty state are means over any states that are degenerate with them. Those within 0.3 eV can differ, since a flatter band nearby can outweigh that state.", "The rest of the states lies in shells that aren't named, such as most elements' outer s, or in no orbital, as between the atoms.", "The remaining notes are on the crystal's structure and ground state.", "In a crystal of molecules, the gap in r²SCAN+rVV10 was typically 35 to 45% narrower than by G₀W₀ in our tests."], "caution": "Some of these results are doubtful; see the notes after them.", "values": {"filled_shells": {"C 2p": {"electrons_per_atom": 2.7, "centre_eV": -4.82, "lower_mark_eV": -9.6, "upper_mark_eV": -0.8}, "H 1s": {"electrons_per_atom": 0.7, "centre_eV": -5.52, "lower_mark_eV": -9.5, "upper_mark_eV": -3.0}, "O 2p": {"electrons_per_atom": 4.6, "centre_eV": -3.31, "lower_mark_eV": -6.5, "upper_mark_eV": -0.7}, "N 2p": {"electrons_per_atom": 3.2, "centre_eV": -4.6, "lower_mark_eV": -10.4, "upper_mark_eV": -0.7}}, "shares_within_0.3_eV_of_the_valence_band_top_percent": {"C 2p": 68, "N 2p": 28, "O 2p": 3, "the rest": 1}, "shares_within_0.3_eV_of_the_conduction_band_bottom_percent": {"C 2p": 70, "O 2p": 27, "the rest": 2}, "shares_of_the_highest_filled_state_percent": {"C 2p": 69, "N 2p": 29, "O 2p": 1, "the rest": 1}, "shares_of_the_lowest_empty_state_percent": {"C 2p": 70, "O 2p": 28, "the rest": 2}}, "structure": {"cell": {"a": 6.781, "b": 7.945, "c": 11.715, "alpha": 85.59, "beta": 82.71, "gamma": 73.07}, "sites": [["C", "2i", -0.0027, 0.2457, 0.0469], ["C", "2i", 0.0473, 0.3579, 0.1171], ["C", "2i", 0.1492, 0.1698, 0.9609], ["C", "2i", 0.2408, 0.3925, 0.1025], ["C", "2i", 0.2444, 0.0948, 0.5102], ["C", "2i", 0.2637, 0.5294, 0.735], ["C", "2i", 0.2597, 0.8344, 0.6595], ["C", "2i", 0.2549, 0.9221, 0.5435], ["C", "2i", 0.25, 0.1392, 0.3925], ["C", "2i", 0.2684, 0.6285, 0.5266], ["C", "2i", 0.2659, 0.7977, 0.4636], ["C", "2i", 0.264, 0.0138, 0.3124], ["C", "2i", 0.2707, 0.8402, 0.3467], ["C", "2i", 0.3446, 0.2026, 0.9457], ["C", "2i", 0.3939, 0.3134, 0.0155], ["H", "2i", 0.1185, 0.0843, 0.902], ["H", "2i", 0.1511, 0.7819, 0.9398], ["H", "2i", 0.2326, 0.1926, 0.5722], ["H", "2i", 0.2451, 0.2732, 0.364], ["H", "2i", 0.2681, 0.053, 0.2216], ["H", "2i", 0.2775, 0.7429, 0.2852], ["H", "2i", 0.3227, 0.4005, 0.6976], ["H", "2i", 0.3638, 0.5423, 0.7975], ["H", "2i", 0.4573, 0.1388, 0.8769], ["H", "2i", 0.4566, 0.6604, 0.9975], ["O", "2i", 0.2653, 0.8914, 0.7517], ["O", "2i", 0.2769, 0.4874, 0.4911], ["N", "2i", 0.0585, 0.5418, 0.7933], ["N", "2i", 0.0607, 0.5482, 0.2442], ["N", "2i", 0.2395, 0.5102, 0.1828], ["N", "2i", 0.2615, 0.661, 0.6435]], "relaxed_in": "r²SCAN+rVV10", "starting_structure": "a measured one from the Crystallography Open Database"}, "ground_state": {"method": "r²SCAN+rVV10", "program": "our DFT code", "energy_above_hull_meV_per_atom": 254, "magnetic_order": "none"}, "notes_on_the_results": {"notes": ["What a shell has below the lowest energy that is counted, as in the 2s bands of N, O and F, is left out, so its count can be short. That limit may run through a band here, so the marks and centres of N 2p may depend on it.", "The remaining notes are on the crystal's structure and ground state.", "Its volume ends 6% smaller than in the measured structure from which it began. The calculation leaves out thermal and zero-point expansion."]}, "run_times": {"this_property": ["Our DFT code, r²SCAN+rVV10 single point with density of states (62 atoms, 48 k-points, 360-point k-mesh for the density of states): 3.7 min on 16 vCPUs (Intel Xeon)."]}}